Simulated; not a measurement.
{"formula": "Na2NiSeS", "space_group": "Cmc2_1", "property": "Bader charges", "method": {"name": "r²SCAN, with Bader's analysis of the density", "program": "our DFT code", "known_error": "In our tests on over 100 crystals, our DFT code's and VASP's mean charges of an element differed by 0.01 e in the median, and by about 0.3 e at most, in perchlorates, where our DFT code's match a calculation with all the electrons."}, "notes": ["A Bader charge is not an oxidation state: in a salt it's usually smaller, and in an alloy it also counts how the atoms share the space.", "Our own script averages the atoms' charges, and gives any maximum of the density on a bond between two like atoms of a non-metal or metalloid to those atoms."], "structure": {"cell": {"a": 3.436, "b": 10.611, "c": 10.883}, "sites": [["Na", "4a", 0, 0.0628, 0], ["Na", "4a", 0, 0.3292, 0.2148], ["Ni", "4a", 0, 0.3721, 0.8622], ["Se", "4a", 0, 0.2159, 0.4801], ["S", "4a", 0, 0.0475, 0.2571]], "relaxed_in": "r²SCAN", "starting_structure": "a calculated one, made by putting other elements into a structure from the Materials Project or the Crystallography Open Database and relaxing it with the learned potential PET-OMat"}, "values": {"mean_charges_e": {"Na": 0.85, "Ni": 0.34, "Se": -0.97, "S": -1.06}, "mean_basin_volumes_Å3": {"Na": 9.7, "Ni": 16.1, "Se": 33.5, "S": 30.3}}, "ground_state": {"method": "r²SCAN", "program": "our DFT code", "energy_above_hull_meV_per_atom": 36, "magnetic_order": "none"}, "notes_on_the_results": {"notes": ["The remaining notes are on the crystal's structure and ground state.", "At its size, the gap in r²SCAN is typically 20 to 40% too narrow, by our tests, and can be under half the real one."]}, "run_times": {"this_property": ["Our DFT code, r²SCAN single point with Bader charges (10 atoms, 192 k-points): 43 s on 4 vCPUs (Intel Xeon)."]}}